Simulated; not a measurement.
{"formula": "Mo3ReBe8", "space_group": "P3m1", "property": "electric field gradients and quadrupole couplings", "method": {"name": "r²SCAN", "program": "dft", "known_error": "In our tests on 74 crystals, 83 quadrupole couplings of various elements lay typically 10% from the measured ones, and within 25% four times in five, though small ones can be far off."}, "notes": ["The gradients are for atoms at rest. Vzz is the tensor's principal value of largest size. A coupling is the size of eQVzz/h, for the isotope's tabulated quadrupole moment Q (Stone, IAEA, INDC(NDS)-0833, 2021). A site's number counts its element's sites in the structure's order. The gradients are calculated with harder PAW data than usual, which can change the gradients at elements other than Re by about a tenth.", "Spin–orbit coupling is left out, which can move the gradients at and beside Re. In our tests it moved some heavy elements' by next to nothing, and Bi's in Bi₂Se₃ by over half."], "structure": {"cell": {"a": 4.408, "c": 7.259}, "sites": [["Mo", "1a", 0, 0, 0], ["Mo", "1a", 0, 0, 0.3763], ["Mo", "1b", "1/3", "2/3", 0.5032], ["Re", "1b", "1/3", "2/3", 0.8769], ["Be", "1c", "2/3", "1/3", 0.4401], ["Be", "1c", "2/3", "1/3", 0.9389], ["Be", "3d", 0.4969, 0.5031, 0.1877], ["Be", "3d", 0.8362, 0.1638, 0.6914]], "relaxed_in": "r²SCAN", "starting_structure": "a guess, made by putting other elements into another crystal's structure, and relaxing or resizing it with learned potentials"}, "values": {"sites": {"Mo1": {"Vzz_1e21_V_per_m2": -1.92, "asymmetry": 0.0, "isotope": "95Mo", "quadrupole_coupling_size_MHz": 1.02, "highest_NQR_line_MHz": 0.306}, "Mo2": {"Vzz_1e21_V_per_m2": -1.39, "asymmetry": 0.0, "isotope": "95Mo", "quadrupole_coupling_size_MHz": 0.739, "highest_NQR_line_MHz": 0.222}, "Mo3": {"Vzz_1e21_V_per_m2": -1.37, "asymmetry": 0.0, "isotope": "95Mo", "quadrupole_coupling_size_MHz": 0.731, "highest_NQR_line_MHz": 0.219}, "Re": {"Vzz_1e21_V_per_m2": -3.23, "asymmetry": 0.0, "Vzz_axis": "along c (towards a neighbouring Mo)", "isotope": "187Re", "quadrupole_coupling_size_MHz": 151, "highest_NQR_line_MHz": 45.4}, "Be1": {"Vzz_1e21_V_per_m2": 0.25, "asymmetry": 0.0, "isotope": "9Be", "quadrupole_coupling_size_MHz": 0.321, "highest_NQR_line_MHz": 0.16}, "Be2": {"Vzz_1e21_V_per_m2": 0.16, "asymmetry": 0.0, "isotope": "9Be", "quadrupole_coupling_size_MHz": 0.198, "highest_NQR_line_MHz": 0.099}, "Be3": {"Vzz_1e21_V_per_m2": 0.06, "asymmetry": 0.38, "isotope": "9Be", "quadrupole_coupling_size_MHz": 0.078, "highest_NQR_line_MHz": 0.04}, "Be4": {"Vzz_1e21_V_per_m2": -0.04}}}, "ground_state": {"method": "r²SCAN", "program": "dft", "energy_above_hull_meV_per_atom": 0, "magnetic_order": "none"}, "notes_on_the_results": {"notes": ["By Löwdin's projections, Re's d orbitals hold 5.76 electrons, and dxy + dx²−y² − (dxz + dyz)/2 − dz² is −0.02, with z along the axis of Vzz. These counts move charge from anions to cations, so they compare only between sites with like neighbours, and to about 0.03 electron. A positive imbalance makes Vzz more positive, but uneven p orbitals, which aren't counted, often outweigh it.", "At Mo1, Mo2, Mo3, Be1, Be2, Be3 and Be4, a coarser mesh of k-points may change the gradient by up to a quarter, or by 0.04 × 10²¹ V/m² where it is small.", "At Be4 the asymmetry comes out as 0.52, and 9Be's coupling and highest NQR line as 0.047 and 0.025 MHz. Only Vzz is given as a value, and it shows only that the gradient is near zero, since in a metal so small a one may be mostly the k-mesh's noise."]}, "run_times": {"this_property": ["r²SCAN single point with electric field gradients (12 atoms, 1,944 k-points, 800 eV cutoff): 15 s on 16 vCPUs (AMD EPYC).", "r²SCAN single point with electric field gradients (12 atoms, 847 k-points, 800 eV cutoff): 33 s on 4 vCPUs (AMD EPYC).", "r²SCAN single point (12 atoms, 847 k-points): 16 s on 4 vCPUs (AMD EPYC).", "Together these used 7.3 vCPU-minutes."]}}